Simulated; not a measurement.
{"series": "Core levels after adsorption of trimethylsilyl compounds, Me3SiX, on hydroxylated α-Al₂O₃(0001), with 15.3 bridging OH per nm²", "what_changes": "the group X", "about": "These values are gathered from the members' own records, and the series may have further members that aren't given here. A pair of members is compared in the methods that have both. The methods disagree on it if two put it in opposite orders, each by more than any stated margin, and it's otherwise too close to tell if one is within that margin. Signs are counted likewise. A percentage is null where the mean size is within the margin. Agreement between methods doesn't show that they're right.", "quantities": [{"quantity": "Si 2p3/2 binding energy from the clean face's vacuum level, in eV", "methods_and_checks": ["Plane-wave PAW DFT in VASP 6.6.1, as the difference of total energies with and without a core hole, corrected on a surface for the hole's periodic images. Each functional takes the same structure, which r²SCAN+rVV10 in our DFT code relaxed, mostly from a learned potential's proposal. Each element's binding energies are tied to one measured line, so the functionals' agreement on their size shows little, and it's their changes between members that test them. The runs have a frozen core, and on our test molecules r²SCAN's 2p shifts of Al, Si, P and S were on average 6 to 7% larger than all-electron PySCF's, by up to 0.6 eV, and some metals' were off by as large a share or more. A small shift whose initial- and final-state parts nearly cancel can be off by a larger one. A member with unlike atoms of an element gives the sort that its note names. Unless the quantity names an element, that atom can be of another element from one member to the next, as the one that binds comes first. Outside metals each face has its own zero, its vacuum level, so a change of binding energy between faces includes that of their potentials, and spectra wouldn't show it as it stands. Members can differ in their site and coverage, and their own records have the known errors."], "members": [{"member": "SiMe3(OMe)", "note": "2p3/2 of Si in SiMe3(OMe) (which has no bond to the surface), bonded to O and 3 C; its sort is unchecked against measurements", "r²SCAN": 105.77, "HSE06": 105.79, "PBEsol": 105.72}, {"member": "SiMe3(OEt)", "note": "2p3/2 of Si in SiMe3(OEt) (which has no bond to the surface), bonded to O and 3 C; its sort is unchecked against measurements", "r²SCAN": 105.72, "HSE06": 105.74, "PBEsol": 105.67}, {"member": "SiMe3(NMe2)", "note": "2p3/2 of Si in SiMe3(NMe2) (which has no bond to the surface), bonded to N and 3 C; its sort is unchecked against measurements", "r²SCAN": 105.27, "HSE06": 105.29, "PBEsol": 105.24}, {"member": "SiMe3(NEt2)", "note": "2p3/2 of Si in SiMe3(NEt2) (which has no bond to the surface), bonded to N and 3 C; its sort is unchecked against measurements", "r²SCAN": 105.15, "HSE06": 105.17, "PBEsol": 105.12}, {"member": "SiMe3(NC4H8)", "note": "2p3/2 of Si in SiMe3(NC4H8) (which has no bond to the surface), bonded to N and 3 C; its sort is unchecked against measurements", "r²SCAN": 105.08, "HSE06": 105.1, "PBEsol": 105.06}, {"member": "SiMe3(NHSiMe3)", "note": "2p3/2 of Si in SiMe3(NHSiMe3) (which has no bond to the surface), bonded to N and 3 C; its sort is unchecked against measurements", "r²SCAN": 104.93, "HSE06": 104.95, "PBEsol": 104.89}], "agreement": {"margin": 0.1, "all methods": {"on_each_member's_sign": {"agree": 6, "disagree": 0}, "on_each_pair's_order": {"agree": 13, "disagree": 0, "too_close_to_tell": 2}}, "HSE06 against r²SCAN": {"on_each_member's_sign": {"agree": 6, "disagree": 0}, "on_each_pair's_order": {"agree": 13, "disagree": 0, "too_close_to_tell": 2}, "mean_difference": 0.02, "mean_absolute_difference_as_percent_of_the_mean_size": 0.0, "mean_absolute_difference_in_changes_between_members_as_percent_of_their_mean_size": 0.0}, "PBEsol against r²SCAN": {"on_each_member's_sign": {"agree": 6, "disagree": 0}, "on_each_pair's_order": {"agree": 13, "disagree": 0, "too_close_to_tell": 2}, "mean_difference": -0.0367, "mean_absolute_difference_as_percent_of_the_mean_size": 0.0, "mean_absolute_difference_in_changes_between_members_as_percent_of_their_mean_size": 3.5}}}, {"quantity": "shift of the named atom's line from the free molecule's, in eV", "methods_and_checks": ["Plane-wave PAW DFT in VASP 6.6.1, as the difference of total energies with and without a core hole, corrected on a surface for the hole's periodic images. Each functional takes the same structure, which r²SCAN+rVV10 in our DFT code relaxed, mostly from a learned potential's proposal. Each element's binding energies are tied to one measured line, so the functionals' agreement on their size shows little, and it's their changes between members that test them. The runs have a frozen core, and on our test molecules r²SCAN's 2p shifts of Al, Si, P and S were on average 6 to 7% larger than all-electron PySCF's, by up to 0.6 eV, and some metals' were off by as large a share or more. A small shift whose initial- and final-state parts nearly cancel can be off by a larger one. A member with unlike atoms of an element gives the sort that its note names. Unless the quantity names an element, that atom can be of another element from one member to the next, as the one that binds comes first. Outside metals each face has its own zero, its vacuum level, so a change of binding energy between faces includes that of their potentials, and spectra wouldn't show it as it stands. Members can differ in their site and coverage, and their own records have the known errors."], "members": [{"member": "SiMe3(OMe)", "note": "2p3/2 of Si in SiMe3(OMe) (which has no bond to the surface), bonded to O and 3 C; counted from free SiMe3(OMe)'s Si bonded to O and 3 C; its sort is unchecked against measurements", "r²SCAN": -0.55, "HSE06": -0.55, "PBEsol": -0.58}, {"member": "SiMe3(OEt)", "note": "2p3/2 of Si in SiMe3(OEt) (which has no bond to the surface), bonded to O and 3 C; counted from free SiMe3(OEt)'s Si bonded to O and 3 C; its sort is unchecked against measurements", "r²SCAN": -0.52, "HSE06": -0.53, "PBEsol": -0.56}, {"member": "SiMe3(NMe2)", "note": "2p3/2 of Si in SiMe3(NMe2) (which has no bond to the surface), bonded to N and 3 C; counted from free SiMe3(NMe2)'s Si bonded to N and 3 C; its sort is unchecked against measurements", "r²SCAN": -0.59, "HSE06": -0.59, "PBEsol": -0.62}, {"member": "SiMe3(NEt2)", "note": "2p3/2 of Si in SiMe3(NEt2) (which has no bond to the surface), bonded to N and 3 C; counted from free SiMe3(NEt2)'s Si bonded to N and 3 C; its sort is unchecked against measurements", "r²SCAN": -0.61, "HSE06": -0.61, "PBEsol": -0.63}, {"member": "SiMe3(NC4H8)", "note": "2p3/2 of Si in SiMe3(NC4H8) (which has no bond to the surface), bonded to N and 3 C; counted from free SiMe3(NC4H8)'s Si bonded to N and 3 C; its sort is unchecked against measurements", "r²SCAN": -0.62, "HSE06": -0.62, "PBEsol": -0.65}, {"member": "SiMe3(NHSiMe3)", "note": "2p3/2 of Si in SiMe3(NHSiMe3) (which has no bond to the surface), bonded to N and 3 C; counted from free SiMe3(NHSiMe3)'s Si bonded to N and 3 C; its sort is unchecked against measurements", "r²SCAN": -0.96, "HSE06": -0.96, "PBEsol": -1.0}], "agreement": {"margin": 0.1, "all methods": {"on_each_member's_sign": {"agree": 6, "disagree": 0}, "on_each_pair's_order": {"agree": 5, "disagree": 0, "too_close_to_tell": 10}}, "HSE06 against r²SCAN": {"on_each_member's_sign": {"agree": 6, "disagree": 0}, "on_each_pair's_order": {"agree": 5, "disagree": 0, "too_close_to_tell": 10}, "mean_difference": -0.00167, "mean_absolute_difference_as_percent_of_the_mean_size": 0.3, "mean_absolute_difference_in_changes_between_members_as_percent_of_their_mean_size": 2.1}, "PBEsol against r²SCAN": {"on_each_member's_sign": {"agree": 6, "disagree": 0}, "on_each_pair's_order": {"agree": 5, "disagree": 0, "too_close_to_tell": 10}, "mean_difference": -0.0317, "mean_absolute_difference_as_percent_of_the_mean_size": 4.9, "mean_absolute_difference_in_changes_between_members_as_percent_of_their_mean_size": 5.3}}}, {"quantity": "O 1s binding energy from the clean face's vacuum level, in eV", "methods_and_checks": ["Plane-wave PAW DFT in VASP 6.6.1, as the difference of total energies with and without a core hole, corrected on a surface for the hole's periodic images. Each functional takes the same structure, which r²SCAN+rVV10 in our DFT code relaxed, mostly from a learned potential's proposal. Each element's binding energies are tied to one measured line, so the functionals' agreement on their size shows little, and it's their changes between members that test them. The runs have a frozen core, and on our test molecules r²SCAN's 2p shifts of Al, Si, P and S were on average 6 to 7% larger than all-electron PySCF's, by up to 0.6 eV, and some metals' were off by as large a share or more. A small shift whose initial- and final-state parts nearly cancel can be off by a larger one. A member with unlike atoms of an element gives the sort that its note names. Unless the quantity names an element, that atom can be of another element from one member to the next, as the one that binds comes first. Outside metals each face has its own zero, its vacuum level, so a change of binding energy between faces includes that of their potentials, and spectra wouldn't show it as it stands. Members can differ in their site and coverage, and their own records have the known errors."], "members": [{"member": "SiMe3(OMe)", "note": "1s of O in SiMe3(OMe) (which has no bond to the surface), bonded to C and Si; its sort is unchecked against measurements", "r²SCAN": 537.01, "HSE06": 536.96, "PBEsol": 537.08}, {"member": "SiMe3(OEt)", "note": "1s of O in SiMe3(OEt) (which has no bond to the surface), bonded to C and Si; its sort is unchecked against measurements", "r²SCAN": 536.81, "HSE06": 536.77, "PBEsol": 536.89}], "agreement": {"margin": 0.1, "all methods": {"on_each_member's_sign": {"agree": 2, "disagree": 0}, "on_each_pair's_order": {"agree": 1, "disagree": 0}}, "HSE06 against r²SCAN": {"on_each_member's_sign": {"agree": 2, "disagree": 0}, "on_each_pair's_order": {"agree": 1, "disagree": 0}, "mean_difference": -0.045, "mean_absolute_difference_as_percent_of_the_mean_size": 0.0, "mean_absolute_difference_in_changes_between_members_as_percent_of_their_mean_size": 5.0}, "PBEsol against r²SCAN": {"on_each_member's_sign": {"agree": 2, "disagree": 0}, "on_each_pair's_order": {"agree": 1, "disagree": 0}, "mean_difference": 0.075, "mean_absolute_difference_as_percent_of_the_mean_size": 0.0, "mean_absolute_difference_in_changes_between_members_as_percent_of_their_mean_size": 5.0}}}, {"quantity": "C 1s binding energy from the clean face's vacuum level, in eV", "methods_and_checks": ["Plane-wave PAW DFT in VASP 6.6.1, as the difference of total energies with and without a core hole, corrected on a surface for the hole's periodic images. Each functional takes the same structure, which r²SCAN+rVV10 in our DFT code relaxed, mostly from a learned potential's proposal. Each element's binding energies are tied to one measured line, so the functionals' agreement on their size shows little, and it's their changes between members that test them. The runs have a frozen core, and on our test molecules r²SCAN's 2p shifts of Al, Si, P and S were on average 6 to 7% larger than all-electron PySCF's, by up to 0.6 eV, and some metals' were off by as large a share or more. A small shift whose initial- and final-state parts nearly cancel can be off by a larger one. A member with unlike atoms of an element gives the sort that its note names. Unless the quantity names an element, that atom can be of another element from one member to the next, as the one that binds comes first. Outside metals each face has its own zero, its vacuum level, so a change of binding energy between faces includes that of their potentials, and spectra wouldn't show it as it stands. Members can differ in their site and coverage, and their own records have the known errors."], "members": [{"member": "SiMe3(OMe)", "note": "1s of C in SiMe3(OMe) (which has no bond to the surface), bonded to 3 H and O; its sort is unchecked against measurements", "r²SCAN": 291.17, "HSE06": 291.19, "PBEsol": 291.07}, {"member": "SiMe3(OEt)", "note": "1s of C in SiMe3(OEt) (which has no bond to the surface), bonded to 2 H, O and C; its sort is unchecked against measurements", "r²SCAN": 291.26, "HSE06": 291.29, "PBEsol": 291.2}, {"member": "SiMe3(NMe2)", "note": "1s of C in SiMe3(NMe2) (which has no bond to the surface), bonded to 3 H and N; its sort is unchecked against measurements", "r²SCAN": 290.42, "HSE06": 290.43, "PBEsol": 290.36}, {"member": "SiMe3(NEt2)", "note": "1s of C in SiMe3(NEt2) (which has no bond to the surface), bonded to 2 H, N and C; its sort is unchecked against measurements", "r²SCAN": 290.03, "HSE06": 290.06, "PBEsol": 290.02}, {"member": "SiMe3(NC4H8)", "note": "1s of C in SiMe3(NC4H8) (which has no bond to the surface), bonded to 2 H, N and C; its sort is unchecked against measurements", "r²SCAN": 290.13, "HSE06": 290.17, "PBEsol": 290.13}, {"member": "SiMe3(NHSiMe3)", "note": "1s of C in SiMe3(NHSiMe3) (which has no bond to the surface), bonded to 3 H and Si; its sort is unchecked against measurements", "r²SCAN": 288.45, "HSE06": 288.48, "PBEsol": 288.48}], "agreement": {"margin": 0.1, "all methods": {"on_each_member's_sign": {"agree": 6, "disagree": 0}, "on_each_pair's_order": {"agree": 13, "disagree": 0, "too_close_to_tell": 2}}, "HSE06 against r²SCAN": {"on_each_member's_sign": {"agree": 6, "disagree": 0}, "on_each_pair's_order": {"agree": 13, "disagree": 0, "too_close_to_tell": 2}, "mean_difference": 0.0267, "mean_absolute_difference_as_percent_of_the_mean_size": 0.0, "mean_absolute_difference_in_changes_between_members_as_percent_of_their_mean_size": 1.0}, "PBEsol against r²SCAN": {"on_each_member's_sign": {"agree": 6, "disagree": 0}, "on_each_pair's_order": {"agree": 13, "disagree": 0, "too_close_to_tell": 2}, "mean_difference": -0.0333, "mean_absolute_difference_as_percent_of_the_mean_size": 0.0, "mean_absolute_difference_in_changes_between_members_as_percent_of_their_mean_size": 5.0}}}, {"quantity": "N 1s binding energy from the clean face's vacuum level, in eV", "methods_and_checks": ["Plane-wave PAW DFT in VASP 6.6.1, as the difference of total energies with and without a core hole, corrected on a surface for the hole's periodic images. Each functional takes the same structure, which r²SCAN+rVV10 in our DFT code relaxed, mostly from a learned potential's proposal. Each element's binding energies are tied to one measured line, so the functionals' agreement on their size shows little, and it's their changes between members that test them. The runs have a frozen core, and on our test molecules r²SCAN's 2p shifts of Al, Si, P and S were on average 6 to 7% larger than all-electron PySCF's, by up to 0.6 eV, and some metals' were off by as large a share or more. A small shift whose initial- and final-state parts nearly cancel can be off by a larger one. A member with unlike atoms of an element gives the sort that its note names. Unless the quantity names an element, that atom can be of another element from one member to the next, as the one that binds comes first. Outside metals each face has its own zero, its vacuum level, so a change of binding energy between faces includes that of their potentials, and spectra wouldn't show it as it stands. Members can differ in their site and coverage, and their own records have the known errors."], "members": [{"member": "SiMe3(NMe2)", "note": "1s of N in SiMe3(NMe2) (which has no bond to the surface), bonded to 2 C and Si; its sort is unchecked against measurements", "r²SCAN": 403.23, "HSE06": 403.26, "PBEsol": 403.36}, {"member": "SiMe3(NEt2)", "note": "1s of N in SiMe3(NEt2) (which has no bond to the surface), bonded to 2 C and Si; its sort is unchecked against measurements", "r²SCAN": 402.82, "HSE06": 402.87, "PBEsol": 402.96}, {"member": "SiMe3(NC4H8)", "note": "1s of N in SiMe3(NC4H8) (which has no bond to the surface), bonded to 2 C and Si; its sort is unchecked against measurements", "r²SCAN": 402.78, "HSE06": 402.83, "PBEsol": 402.93}, {"member": "SiMe3(NHSiMe3)", "note": "1s of N in SiMe3(NHSiMe3) (which has no bond to the surface), bonded to H and 2 Si; its sort is unchecked against measurements", "r²SCAN": 401.98, "HSE06": 401.99, "PBEsol": 402.03}], "agreement": {"margin": 0.1, "all methods": {"on_each_member's_sign": {"agree": 4, "disagree": 0}, "on_each_pair's_order": {"agree": 5, "disagree": 0, "too_close_to_tell": 1}}, "HSE06 against r²SCAN": {"on_each_member's_sign": {"agree": 4, "disagree": 0}, "on_each_pair's_order": {"agree": 5, "disagree": 0, "too_close_to_tell": 1}, "mean_difference": 0.035, "mean_absolute_difference_as_percent_of_the_mean_size": 0.0, "mean_absolute_difference_in_changes_between_members_as_percent_of_their_mean_size": 3.7}, "PBEsol against r²SCAN": {"on_each_member's_sign": {"agree": 4, "disagree": 0}, "on_each_pair's_order": {"agree": 5, "disagree": 0, "too_close_to_tell": 1}, "mean_difference": 0.117, "mean_absolute_difference_as_percent_of_the_mean_size": 0.0, "mean_absolute_difference_in_changes_between_members_as_percent_of_their_mean_size": 8.2}}}]}